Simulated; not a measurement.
{"formula": "C13H8Br2INO", "space_group": "P-1", "property": "refractive index and optical absorption", "method": {"name": "r²SCAN+rVV10 by independent particles, moved to HSE06's gap, without excitons, local fields, phonons or spin–orbit coupling", "program": "dft", "known_error": "In our tests on three crystals of molecules or rare-gas atoms the refractive index was 6 to 9% too high, partly because their relaxed cells are denser than the measured ones."}, "notes": ["The onsets rest on HSE06's gap, which is too narrow in such crystals, and leave out excitons, which lower a real edge and so take back much of that error, or reverse it. In our two tests, that gap lay 0.3 and 0.4 eV above the measured edge of absorption.", "Coordinates of k are in the reciprocal axes of the conventional cell.", "The remaining notes are on the crystal's structure and ground state.", "In a crystal of molecules, the gap in r²SCAN+rVV10 was typically 35 to 45% narrower than by G₀W₀ in our tests."], "values": {"refractive_index_at_long_wavelengths": 2.0, "electronic_permittivity": 4.11, "refractive_index_at_589_nm": 2.18, "refractive_index_at_589_nm_by_polarisation": {"at 35° from a": 1.68, "at 29° from b": 2.1, "at 33° from c": 2.75}, "birefringence_at_long_wavelengths": 0.746, "birefringence_at_589_nm": 1.066, "abbe_number": 4.6, "onset_of_direct_absorption_at_1_per_μm_eV": 2.81, "onset_above_band_gap_eV": 0.02, "onset_of_direct_absorption_at_10_per_μm_eV": 2.83, "direct_absorption_at_589_nm_per_μm": 0, "efficiency_of_an_ideal_solar_cell_0.5_μm_thick_by_direct_absorption_percent": 6.8}, "structure": {"cell": {"a": 7.775, "b": 8.466, "c": 11.08, "alpha": 86.81, "beta": 74.64, "gamma": 66.83}, "sites": [["C", "2i", 0.0154, 0.1113, 0.162], ["C", "2i", 0.034, 0.6592, 0.6502], ["C", "2i", 0.0716, 0.165, 0.3573], ["C", "2i", 0.0875, 0.7129, 0.844], ["C", "2i", 0.0945, 0.0508, 0.2618], ["C", "2i", 0.1128, 0.5969, 0.7504], ["C", "2i", 0.2652, 0.9595, 0.4703], ["C", "2i", 0.3157, 0.0391, 0.6664], ["C", "2i", 0.348, 0.9124, 0.5752], ["C", "2i", 0.4081, 0.9872, 0.7631], ["C", "2i", 0.4651, 0.7401, 0.5851], ["C", "2i", 0.4539, 0.3057, 0.3152], ["C", "2i", 0.4795, 0.1839, 0.2255], ["H", "2i", 0.0352, 0.0205, 0.0894], ["H", "2i", 0.0522, 0.5705, 0.5764], ["H", "2i", 0.1737, 0.9134, 0.2636], ["H", "2i", 0.1904, 0.4599, 0.755], ["H", "2i", 0.1558, 0.2073, 0.5812], ["H", "2i", 0.3081, 0.8562, 0.3998], ["H", "2i", 0.4112, 0.2208, 0.1492], ["H", "2i", 0.4892, 0.6451, 0.514], ["O", "2i", 0.2042, 0.2029, 0.6591], ["N", "2i", 0.1491, 0.1158, 0.4605], ["I", "2i", 0.2034, 0.6254, 0.9976], ["Br", "2i", 0.3027, 0.5411, 0.2999], ["Br", "2i", 0.3798, 0.1595, 0.8769]], "relaxed_in": "r²SCAN+rVV10", "starting_structure": "a measured one from the Crystallography Open Database"}, "ground_state": {"method": "r²SCAN+rVV10", "program": "dft", "energy_above_hull_meV_per_atom": 302, "magnetic_order": "none"}, "notes_on_the_results": {"notes": ["Every transition is moved up by 0.63 eV, which makes the least direct gap 2.81 eV, as in HSE06. The band gap in HSE06 is 2.79 eV, and without phonons nothing is absorbed between the two.", "The transition across r²SCAN+rVV10's least direct gap, at the zone-boundary point k = (0, 0, 0.5), is allowed: its Kane energy 2|p|²/m is 1.64 eV, as a mean over polarisations.", "Some polarisation reaches 1 per μm at 2.81 eV, and at 3.16 eV all of them do, a spread of 0.35 eV. The first polarisation lies at 31° from c and the last at 57° from b, 80° apart.", "Up to 10 eV, the mean ε₂, smoothed by 0.1 eV, has peaks of 5.9 at 2.9 eV, 3.1 at 5.2 eV, 3.6 at 6.1 eV and 3.1 at 9.5 eV.", "The mean indices, the absorption, its onsets and the efficiency are from n and k averaged over the three principal polarisations, whose permittivities are the eigenvalues of the complex tensor. The electronic permittivity is the mean of those eigenvalues in the static limit, and so needn't be the mean index squared.", "Sunlight (AM1.5G) offers 3.2 mA/cm² above the band gap of 2.79 eV, of which a film 500 nm thick on a mirror, with no reflection at its front, absorbs 3.0. With only the radiative loss of a perfect absorber with that gap, a film's efficiency would be 6.8%.", "Local fields, which are strong in a molecule or a molecular ion, would lower the index most along its bonds, and can halve the birefringence, though they hardly changed a carbonate's. If p, d or f levels of I form a band edge, spin–orbit coupling mixes them, which can shrink the spread between polarisations.", "The remaining notes are on the crystal's structure and ground state.", "Its volume ends 7% smaller than in the measured structure from which it began. The calculation leaves out thermal and zero-point expansion."]}, "run_times": {"this_property": ["HSE06 single point with band energies (52 atoms, 18 k-points, bands at 8 k-points): 45 s on 32 vCPUs (Intel Xeon).", "r²SCAN+rVV10 single point with independent-particle optics (52 atoms, 32 k-points, 16-point k-mesh for the optics, 246 bands, k·p interpolation between the k-points): 88 s on 16 vCPUs (Intel Xeon).", "r²SCAN+rVV10 single point with independent-particle optics (52 atoms, 32 k-points, 1 k-point for the optics, 71 empty bands): 43 s on 16 vCPUs (Intel Xeon).", "Together these used 59 vCPU-minutes."]}}